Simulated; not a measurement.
{"formula": "CaBiGa2O6", "space_group": "R3", "property": "electric field gradients and quadrupole couplings", "method": {"name": "r²SCAN", "program": "dft", "known_error": "In our tests on 74 crystals, none a known magnet or with a U, 83 quadrupole couplings lay typically 10% from the measured ones, but small ones can be far off, and in four salts with nearly degenerate d orbitals Fe's Mössbauer splittings were mostly 1.6 to 3 times too large."}, "notes": ["The gradients are for atoms at rest. Vzz is the tensor's principal value of largest size. A coupling is the size of eQVzz/h, for the isotope's tabulated quadrupole moment Q (Stone, IAEA, INDC(NDS)-0833, 2021, and for Bi arXiv:2503.19488). A site's number counts its element's sites in the structure's order. The gradients are calculated with harder PAW data than usual, which can change the gradients at elements other than Bi by about a tenth.", "Spin–orbit coupling is left out, which can move the gradients at and beside Bi. In our tests it moved some heavy elements' by next to nothing, and Bi's in Bi₂Se₃ by over half.", "The gradients are those of the magnetic state, whose order, uneven filling of the orbitals or slight distortion can give a site a gradient or an asymmetry that the structure's symmetry forbids. Where it makes a site's atoms differ, the largest is given. An NQR line leaves out the hyperfine field of that order, which would split it.", "The remaining notes are on the crystal's structure and ground state.", "r²SCAN can choose the wrong magnetic order, or give one to a crystal that really has none."], "caution": "The crystal's structure or ground state is in some doubt; see the notes after the results.", "values": {"sites": {"Ca": {"Vzz_1e21_V_per_m2": 3.13, "asymmetry": 0.0, "isotope": "43Ca", "quadrupole_coupling_size_MHz": 3.09, "highest_NQR_line_MHz": 0.662}, "Bi": {"Vzz_1e21_V_per_m2": -5.45, "asymmetry": 0.0, "Vzz_axis": "along c", "isotope": "209Bi", "quadrupole_coupling_size_MHz": 55.6, "highest_NQR_line_MHz": 9.26}, "Ga1": {"Vzz_1e21_V_per_m2": 0.66, "asymmetry": 0.0, "isotope": "69Ga", "quadrupole_coupling_size_MHz": 2.74, "highest_NQR_line_MHz": 1.37}, "Ga2": {"Vzz_1e21_V_per_m2": 2.88, "asymmetry": 0.0, "isotope": "69Ga", "quadrupole_coupling_size_MHz": 11.9, "highest_NQR_line_MHz": 5.95}, "O1": {"Vzz_1e21_V_per_m2": -8.11, "asymmetry": 0.33, "isotope": "17O", "quadrupole_coupling_size_MHz": 5.02, "highest_NQR_line_MHz": 1.48}, "O2": {"Vzz_1e21_V_per_m2": -6.99, "asymmetry": 0.31, "isotope": "17O", "quadrupole_coupling_size_MHz": 4.33, "highest_NQR_line_MHz": 1.27}}}, "structure": {"cell": {"a": 5.423, "c": 13.622}, "sites": [["Ca", "3a", 0, 0, 0], ["Bi", "3a", 0, 0, 0.4869], ["Ga", "3a", 0, 0, 0.2669], ["Ga", "3a", 0, 0, 0.7661], ["O", "9b", 0.0076, 0.4095, 0.5276], ["O", "9b", 0.019, 0.5914, 0.0328]], "relaxed_in": "r²SCAN", "starting_structure": "a calculated one from the Alexandria database"}, "ground_state": {"method": "r²SCAN", "program": "dft", "energy_above_hull_meV_per_atom": 77, "magnetic_order": "antiferromagnetic"}, "notes_on_the_results": {"notes": ["By Löwdin's projections, Bi's p orbital along the axis of Vzz holds 0.56 electrons, and the two across it 0.53 each on average. These counts move charge from anions to cations, so they compare only between sites with like neighbours, and to about 0.03 electron. In our tests an imbalance of under 0.2 electron followed the gradient poorly.", "The remaining notes are on the crystal's structure and ground state.", "In r²SCAN, a gap as narrow as this crystal's is often half the real one, or less.", "By the formula's charges, its Bi has a partly filled s shell, so in the real crystal those ions may split into two valences, and have no moments. In our tests the lowest forms of BaBiO₃, SrBiO₃ and BiO₂ had two Bi sites and no moments."]}, "run_times": {"this_property": ["r²SCAN single point with electric field gradients (20 atoms, 500 k-points, spin-polarised, 800 eV cutoff): 1.7 min on 16 vCPUs (Intel Xeon).", "r²SCAN single point (20 atoms, 500 k-points, spin-polarised): 57 s on 16 vCPUs (Intel Xeon).", "Together these used 42 vCPU-minutes."]}}